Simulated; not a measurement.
{"formula": "RbCaAsO4", "space_group": "Cmcm", "property": "spin–orbit splittings at the band edges", "method": {"name": "r²SCAN with spin–orbit coupling", "program": "dft", "known_error": "In our tests on 11 semiconductors with no atom heavier than tellurium, r²SCAN's split-off energies were typically 5% under the measured ones (in Carrier and Wei, arXiv:cond-mat/0403409), while its gaps are usually too narrow, and its spin splittings have had only one test against measurement (Sakano et al., arXiv:1205.3005)."}, "notes": ["The bands, and so the gap, were made self-consistent with spin–orbit coupling, with no atom moved.", "The crystal has an inversion, which with time reversal keeps every level twofold, so no band's spins are split.", "The remaining notes are on the crystal's structure and ground state.", "The gap in r²SCAN is typically 20 to 30% too narrow, by our tests."], "values": {"r²SCAN_gap_without_the_coupling_eV": 4.41, "r²SCAN_gap_with_the_coupling_eV": 4.41, "valence_top_at": "Γ", "conduction_bottom_at": "Γ", "valence_spin_splitting_meV": 0, "valence_spin_splitting_coefficient_α_eV_Å": 0, "conduction_spin_splitting_meV": 0, "conduction_spin_splitting_coefficient_α_eV_Å": 0}, "structure": {"cell": {"a": 5.822, "b": 9.82, "c": 7.715}, "sites": [["Rb", "4c", 0, 0.3225, 0.25], ["Ca", "4a", 0, 0, 0], ["As", "4c", 0, 0.6715, 0.25], ["O", "8f", 0, 0.2238, 0.578], ["O", "8g", 0.2385, 0.5686, 0.25]], "relaxed_in": "r²SCAN", "starting_structure": "a calculated one, made by putting other elements into a structure from the Materials Project or the Crystallography Open Database and relaxing it with the learned potential PET-OMat"}, "ground_state": {"method": "r²SCAN", "program": "dft", "energy_above_hull_meV_per_atom": 26, "magnetic_order": "none"}, "notes_on_the_results": {"notes": ["Without the coupling, neither edge is a threefold level that lies clear of the other bands, so no split-off energy is given."]}, "run_times": {"this_property": ["r²SCAN+SOC single point with band energies (14 atoms, 48 k-points, with a search for the band edges over many further k-points): 6 s on 16 vCPUs (AMD EPYC)."]}}